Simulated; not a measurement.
{"series": "Capture at the levels of La_Hf–Lu_Hf in monoclinic HfO₂", "what_changes": "the charge", "about": "These values are gathered from the members' own records, and the series may have further members that aren't given here. A pair of members is compared in the methods that have both. The methods disagree on it if two put it in opposite orders, each by more than any stated margin, and it's otherwise too close to tell if one is within that margin. Signs are counted likewise. A percentage is null where the mean size is within the margin. Agreement between methods doesn't show that they're right.", "quantities": [{"quantity": "the level above the valence band, in eV", "methods_and_checks": ["DFT, in supercells of 120 to 224 sites, with the screened hybrid HSE06, r²SCAN with 1/ε∞ of exact exchange (DD-r²SCAN), the middle-range hybrid HISS and plain r²SCAN. Each has its own band edges and its own curves, along the line between the two charges' minima. A small v is a vacancy. HSE06's levels passed their lab check, missing 55 measured ones, mostly in Si, Ge and GaN, by 0.13 eV on average (10% of the gap), while HISS's and r²SCAN's failed it. HSE06's differences within a host missed by 0.14 eV, nearly their own mean size, its only three in oxides were about 0.4 eV too shallow, and no gate oxide or silicon nitride was checked."], "members": [{"member": "(+2/+1)", "note": "Its own record has further notes. It's outside the gap in r²SCAN.", "HSE06": 0.23, "DD-r²SCAN": 0.68, "HISS": 0.68}, {"member": "(+1/0)", "HSE06": 0.61, "DD-r²SCAN": 1.05, "HISS": 1.04, "r²SCAN": 0.01}], "agreement": {"margin": 0.03, "all methods": {"on_each_member's_sign": {"disagree": 0}, "on_each_pair's_order": {"disagree": 0}}, "DD-r²SCAN against HSE06": {"on_each_member's_sign": {"disagree": 0}, "on_each_pair's_order": {"disagree": 0}, "mean_difference": 0.445, "mean_absolute_difference_as_percent_of_the_mean_size": 106.0, "mean_absolute_difference_in_changes_between_members_as_percent_of_their_mean_size": 2.6}, "HISS against HSE06": {"on_each_member's_sign": {"disagree": 0}, "on_each_pair's_order": {"disagree": 0}, "mean_difference": 0.44, "mean_absolute_difference_as_percent_of_the_mean_size": 104.8, "mean_absolute_difference_in_changes_between_members_as_percent_of_their_mean_size": 5.3}}}, {"quantity": "the mean of the two charges' relaxation energies, in eV", "methods_and_checks": ["DFT, in supercells of 120 to 224 sites, with the screened hybrid HSE06, r²SCAN with 1/ε∞ of exact exchange (DD-r²SCAN), the middle-range hybrid HISS and plain r²SCAN. Each has its own band edges and its own curves, along the line between the two charges' minima. A small v is a vacancy. These missed their lab check: 20 in HSE06, mostly in GaN, were too large by 0.17 eV on average (53% of their mean), as an offset and not a factor, though changes within a host were good to 28%."], "members": [{"member": "(+2/+1)", "note": "Its own record has further notes. HSE06's, DD-r²SCAN's and HISS's rest on an extended curve.", "HSE06": 1.27, "DD-r²SCAN": 1.29, "HISS": 1.37}, {"member": "(+1/0)", "note": "HSE06's, DD-r²SCAN's and r²SCAN's rest on an extended curve.", "HSE06": 1.33, "DD-r²SCAN": 1.43, "HISS": 1.52}]}, {"quantity": "the classical barrier to capturing a hole, in eV, where the level is in the gap and the curves give one under 2.5", "methods_and_checks": ["DFT, in supercells of 120 to 224 sites, with the screened hybrid HSE06, r²SCAN with 1/ε∞ of exact exchange (DD-r²SCAN), the middle-range hybrid HISS and plain r²SCAN. Each has its own band edges and its own curves, along the line between the two charges' minima. A small v is a vacancy. These missed their lab check: half of 16 in HSE06 were 0.12 to 2.3 eV where the measured activation energy is under 0.09, so a high one doesn't show that the real capture is slow."], "members": [{"member": "(+2/+1)", "note": "Its own record has further notes. HSE06's, DD-r²SCAN's and HISS's rest on an extended curve.", "DD-r²SCAN": 0.06, "HISS": 0.08}, {"member": "(+1/0)", "note": "HSE06's, DD-r²SCAN's and r²SCAN's rest on an extended curve.", "HSE06": 0.07, "DD-r²SCAN": 0.01, "HISS": 0.02}]}]}